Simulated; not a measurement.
{"formula": "WO3", "space_group": "P-1", "property": "point defect", "of": {"defect": "O vacancy", "site": ["O", "2i", 0.2154, 0.0342, 1.0052]}, "method": {"name": "DD-RSH-CAM supercell at one k-point, with the atoms held where r²SCAN left them after a search in PBEsol, and corrected for its size", "program": "VASP 6.6.1, with our DFT code for the band gap and the permittivities, and pydefect 0.10.1 for the correction", "known_error": "Seven anion vacancies' levels were 0.2 eV from measured ones on average."}, "notes": ["A shallow level's depth isn't the hybrid's own, since the model takes its mass and permittivity from the study in r²SCAN.", "The remaining notes are on the crystal's structure and ground state.", "The gap in r²SCAN is typically 20 to 30% too narrow, by our tests."], "caution": "Some of these results are doubtful; see the notes after them.", "values": {"host_band_gap_eV": 3.85, "stable_charges": [2, 1, 0], "further_charges_may_be_stable": true, "transition_levels": [{"charges": "+2/+1", "above_valence_band_eV": 3.81, "below_conduction_band_eV": 0.04, "kind": "shallow donor"}, {"charges": "+1/0", "above_valence_band_eV": 3.85, "below_conduction_band_eV": 0.0, "kind": "shallow donor"}]}, "structure": {"cell": {"a": 7.361, "b": 7.525, "c": 7.734, "alpha": 89.02, "beta": 89.31, "gamma": 89.33}, "sites": [["W", "2i", 0.2429, 0.022, 0.284], ["W", "2i", 0.2488, 0.5244, 0.2167], ["W", "2i", 0.2514, 0.5292, 0.7192], ["W", "2i", 0.257, 0.0267, 0.7815], ["O", "2i", -0.0001, 0.9667, 0.2828], ["O", "2i", 0.0019, 0.4663, 0.7805], ["O", "2i", 0.2178, 0.5351, 0.4947], ["O", "2i", 0.2154, 0.0342, 1.0052], ["O", "2i", 0.2169, 0.2586, 0.276], ["O", "2i", 0.214, 0.7588, 0.7693], ["O", "2i", 0.2855, 0.7589, 0.2246], ["O", "2i", 0.2835, 0.2585, 0.731], ["O", "2i", 0.2823, 0.488, 0.9947], ["O", "2i", 0.2843, 0.9871, 0.5054], ["O", "2i", 0.4979, 0.4655, 0.282], ["O", "2i", 0.4996, 0.0331, 0.2153]], "relaxed_in": "r²SCAN", "starting_structure": "a measured one from the Crystallography Open Database"}, "ground_state": {"method": "r²SCAN", "program": "our DFT code", "energy_above_hull_meV_per_atom": 0, "magnetic_order": "none"}, "notes_on_the_results": {"notes": ["Charges from +2 to 0 were calculated, in a supercell of 64 atoms whose images lie 10.5 Å apart. There, at one mean-value k-point, away from Γ, VASP relaxed eight defect structures with PBEsol, and then, with r²SCAN, the best at each charge that the defect held. A relaxation stops, often at its first step in the second functional, once it is predicted to gain under 4 meV more in the first or 8 meV in the second, and that gain is counted. One that runs out of steps may have up to 50 meV left. The size correction (after Kumagai and Oba) uses a static permittivity of 11 to 79 by axis. Of three sites it is on the one that is lowest at a charge of +2, by 0.35 and 0.90 eV in PBEsol. Its other charges were started only there, and on another site its levels may differ. Of the twelve sites that O has, only three were calculated.", "VASP then ran DD-RSH-CAM on two of the defect's structures and on the perfect cell, with the atoms held. Those are the states that were stable in r²SCAN or might become so, and the hybrid hasn't tested any other charge. The valence-band top is the perfect cell's highest level, moved by r²SCAN's step from its k-point to the true top, and the gap of 3.8 eV is DD-RSH-CAM's by our DFT code. These values leave out spin–orbit coupling, which narrows the ground state's gap by 0.05 eV. DD-RSH-CAM's share of exact exchange falls from 100% at short range to 19% at long range, which is the inverse of the crystal's electronic permittivity, and is half way between at 0.4 Å. Where a band edge is made of d levels whose shell isn't full, DD-RSH-CAM's gap can be far too wide: by 1 to 3 eV in the monoxides from MnO to NiO (Liu et al., 2020, J. Phys.: Condens. Matter 32, 015502). In our tests it is 0.7 eV too wide in TiO₂, whose shell is empty, and in LiCoO₂, whose cobalt has no moment, it is 6.5 eV where HSE06 gives 4.2.", "As the Fermi level rises through the gap, the defect's charge goes from +2 to +1, then 0. (+2/+1) is shallow: no deeper state of its electron was found, and a hydrogen-like model with a calculated band mass of 0.52 free-electron masses binds it by roughly 0.037 eV. (+1/0) is shallow: no deeper state of its electron was found, and a hydrogen-like model with a calculated band mass of 0.52 free-electron masses binds it by under 0.01 eV. No negative state was found to be stable in the gap.", "Counting from the valence-band top, the study from r²SCAN's energies, in HSE06's gap of 3.0 eV, has (+2/+1) shallow, about 0.037 eV from the conduction-band bottom by a hydrogen-like model; (+1/0) shallow, under 0.01 eV from the conduction-band bottom by a hydrogen-like model.", "At a charge of +2, its nearest W (at first 1.76 Å away) moves about 0.6 Å outwards.", "In DD-RSH-CAM some of the charge is in a band at a charge of +1, so that state is left out.", "At a charge of +2, DD-RSH-CAM leaves a force of 1.5 eV/Å, net of any in the perfect cell, on an atom, so that state might gain up to some tenths of an eV by relaxing.", "No run was made at a negative charge, since the search stops where PBEsol shows no level of the defect's own for more electrons, so such a state isn't ruled out.", "These further numbers aren't settled. A state at a charge of +1 isn't counted, since some of the charge is in a band. If it is counted, then by DD-RSH-CAM's own states, at +2 and +1, (+2/+1) lies 0.11 eV inside the conduction band. The energy of so spread an electron depends on the cell. At its one k-point, the perfect crystal's lowest empty level lies 0.20 eV above the conduction-band bottom, and the electron gains up to 0.36 eV by exchange with itself."]}, "run_times": {"this_property": ["Our DFT code, r²SCAN DFPT permittivity and Born charges with their ground state (32 atoms, 36 k-points, further k-points of its own for the field's response): 7.0 min on 16 vCPUs (Intel Xeon).", "Our DFT code, RPA@r²SCAN dielectric matrix at one q-point with its ground state (32 atoms, 2 k-points, 1,787 empty bands, 150 eV screening cutoff): 60 s on 16 vCPUs (AMD EPYC).", "Our DFT code, DD-RSH-CAM single point (32 atoms, 3×3×3 k-mesh): 2.0 min on 32 vCPUs (AMD EPYC).", "Our DFT code, r²SCAN single point (32 atoms, 3×3×3 k-mesh): 17 s on 4 vCPUs (Intel Xeon 6975P-C).", "Our DFT code, HSE06 single point (32 atoms, 3×3×3 k-mesh): 2.1 min on 32 vCPUs (AMD EPYC).", "Our DFT code, r²SCAN single point with band energies (32 atoms, 48 k-points, bands at 4 k-points): 31 s on 16 vCPUs (Intel Xeon).", "Our DFT code, r²SCAN DFPT Γ-point phonons, permittivity and Born charges with their ground state (32 atoms, 36 k-points, further k-points of its own for the field's response): 4.0 min on 16 vCPUs (AMD EPYC).", "pydefect, finite-size charge corrections, 10 runs: 2 to 3 s each on 4 vCPUs (AMD EPYC), summing to 25 s.", "Its runs, timed or not, include those on the perfect crystal, and the semilocal search for the defect's structures."]}}